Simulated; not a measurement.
{"title": "PH₃(g) → PH₂* + H*, at two neighbouring rebonded atoms at a step's foot (bare Ge and bare Ge) on otherwise H-covered Si(001)-2×1 with rebonded SB steps", "sort": "dissociative adsorption", "process": "epitaxy on Si from the vapour, or its doping, pretreatment or contamination", "equation": "PH₃(g) → PH₂* + H*", "surface": "H-covered Si(001)-2×1 with rebonded SB steps: a strip of the top layer, three dimers long, that repeats every eight surface spacings. The steps cross its dimer rows, and the lower terrace's first atoms are bonded to their edges. Each dangling bond bears H, except at the reacting site. The site is two neighbouring rebonded atoms at a step's foot (Ge and Ge), which are bare. What it costs to uncover a site isn't counted. In the equation, * marks a group on the surface.", "molecules": ["phosphine"], "series": [{"series": "dissociative adsorption, as the face changes (reaction: PH₃(g) → PH₂* + H*; crystal: Si; cover of the other sites: H; site's atoms: Ge and Ge)", "what_changes": "the face", "here": "(001)-2×1 with rebonded SB steps, at two neighbouring rebonded atoms at a step's foot (bare Ge and bare Ge)"}, {"series": "dissociative adsorption, as the site's atoms change (reaction: PH₃(g) → PH₂* + H*; crystal: Si; face: (001)-2×1 with rebonded SB steps; cover of the other sites: H; site: two neighbouring rebonded atoms at a step's foot)", "what_changes": "the site's atoms", "here": "at two neighbouring rebonded atoms at a step's foot (bare Ge and bare Ge)"}, {"series": "dissociative adsorption, as the reaction changes (crystal: Si; face: (001)-2×1 with rebonded SB steps; cover of the other sites: H; at two neighbouring rebonded atoms at a step's foot (bare Ge and bare Ge))", "what_changes": "the reaction", "here": "PH₃(g) → PH₂* + H*"}], "method": {"slab": "The slab has 7 atomic layers, and was built at the bulk's r²SCAN+rVV10 lattice constants. Its lowest two layers are held, as is the underside's ending of H. The top's reconstruction and cover were chosen, and weren't tested against others. For this record DFT relaxed all but the 128 held atoms of the slab's 294 (Ge₂Si₂₀₂H₉₀), in a periodic cell of 15.37 by 30.75 Å at 90° (4.73 nm²) that is 25 Å high.", "dft": "Plane-wave PAW DFT in our DFT code, with a cutoff of 510 eV (around which the plane waves fade out), the single k-point (0.25, 0.25), Gaussian smearing of 0.02 eV and a dipole correction. Each gas is one molecule in a box, at the same cutoff. Structures were converged on r²SCAN+rVV10's own forces, to 0.03 eV/Å unless a doubt says otherwise, by our optimiser, in which a learned potential only chooses the next point. Each energy is then a single point with a search for lower electronic states, magnetic ones included. The values in HSE06-D3(BJ), rev-vdW-DF2 and RPBE are such single points on r²SCAN+rVV10's structures, and not those methods' own minima or saddles. RPBE has no dispersion term, so can put a state that dispersion binds, as it does a large adsorbed molecule, far too high.", "search": "Paths were searched with the potential PET-MAD (PET-MAD-S 1.6, learned from r²SCAN without spin), with D3(BJ) added. From 2 choices of reacting atoms it relaxed 103 poses with the bonds half made, tried to climb from 9 of them to saddles, and drove the bonds from 10 other starts, and found 19 paths, repeats included. DFT puts this surface lowest with opposed spins on its two bare atoms, but the potential knows no spin and searched on the closed shell's structure, so a radical's route could have been missed. 2 of the lowest paths were then tried in DFT. The record gives one that runs downhill from the gas if there is one, and otherwise the lowest, preferring those without side reactions. Each saddle has a negative curvature in DFT, and was followed down on both sides. A lower path, or another reaction altogether, may exist. Any barrier between the gas and the path's start wasn't searched for in DFT.", "zero_point_terms": "They are harmonic, from the vibrations of 11 atoms at and around the reacting bonds, with all the others held. Each is for r²SCAN+rVV10's own states, and needn't suit a method whose value is between others."}, "known_errors": ["This sort of step missed our check against measurements. Against 3 measured activation energies of hydrides' and HCl's sticking on Si(001) and Ge(001), with zero-point terms added and the lowest of our mechanisms for each, r²SCAN+rVV10 was off by 0.33 eV on average (98% of their mean size), and too low in each. On the same structures the error was 0.26 eV (77%) in HSE06-D3(BJ), 0.21 eV (62%) in rev-vdW-DF2, 0.19 eV (57%) in RPBE. An apparent activation energy of sticking is only a rough measure of the saddle's energy from the gas.", "In 94 random steps of this kind, a second search with two to four times the tries found a path more than 0.1 eV lower, or one with no barrier, in 6, where barriers averaged 1.0 eV. Six slower ones hadn't ended, and neither search can find a mechanism that wasn't among its routes.", "On our structures, mostly of non-metals, VASP's single points repeated 133 of r²SCAN+rVV10's barriers to 0.008 eV on average (1% of their mean size), and 159 reaction energies to 0.012 eV (1%). A finer k-mesh moved such values by under 0.01 eV on average (under 1%), and by 0.17 eV at most.", "Energies are electronic ones, extrapolated to no smearing, with no zero-point, thermal or entropy terms and no spin–orbit coupling. They hold for this slab and coverage, and the slab's size wasn't varied for this case."], "reacting_bonds": {"site_and_mechanism": "PH₂ goes to a surface Ge atom and H to the other", "bonds_to_form": ["P295–Ge23", "H296–Ge24"], "bonds_to_break": ["P295–H296"]}, "outcome": "One saddle was found on the path.", "values": [{"quantity": "barrier", "definition": "The energy of the saddle less that of the path's start.", "eV": {"r²SCAN+rVV10": 0.21, "HSE06-D3(BJ)": 0.26, "rev-vdW-DF2": 0.28, "RPBE": 0.29}, "agreement": "The slab's 3 methods with dispersion span 0.07 eV, or 33% of r²SCAN+rVV10's value.", "zero_point_term_to_add_eV": {"r²SCAN+rVV10": -0.11}}, {"quantity": "saddle's energy from the gas", "definition": "The energy of the saddle less that of the reactants apart. It's negative where the saddle lies below the gas's level.", "eV": {"r²SCAN+rVV10": -0.73, "HSE06-D3(BJ)": -0.84, "rev-vdW-DF2": -0.72, "RPBE": -0.29}, "agreement": "The slab's 3 methods with dispersion agree on the sign, and span 0.12 eV, or 16% of r²SCAN+rVV10's value. RPBE, without dispersion, has the same sign as r²SCAN+rVV10.", "zero_point_term_to_add_eV": {"r²SCAN+rVV10": -0.03}}, {"quantity": "reverse barrier", "definition": "The energy of the saddle less that of the path's end.", "eV": {"r²SCAN+rVV10": 1.26, "HSE06-D3(BJ)": 1.27, "rev-vdW-DF2": 1.13, "RPBE": 1.19}, "agreement": "The slab's 3 methods with dispersion span 0.14 eV, or 11% of r²SCAN+rVV10's value.", "zero_point_term_to_add_eV": {"r²SCAN+rVV10": -0.07}}, {"quantity": "adsorption energy", "definition": "The energy of the path's start less that of the reactants apart. It's negative where the gas binds. In that state Ge23–P295 formed already, though none of the step's bonds has parted. Only places near the reacting sites were searched.", "eV": {"r²SCAN+rVV10": -0.95, "HSE06-D3(BJ)": -1.1, "rev-vdW-DF2": -1.0, "RPBE": -0.58}, "agreement": "The slab's 3 methods with dispersion agree on the sign, and span 0.15 eV, or 16% of r²SCAN+rVV10's value. RPBE, without dispersion, has the same sign as r²SCAN+rVV10.", "zero_point_term_to_add_eV": {"r²SCAN+rVV10": 0.08}}, {"quantity": "reaction energy", "definition": "The energy of the path's end less that of the reactants apart. It's negative where the step releases energy. The product is the minimum in which this path ends, and may not be the lowest.", "eV": {"r²SCAN+rVV10": -1.99, "HSE06-D3(BJ)": -2.11, "rev-vdW-DF2": -1.85, "RPBE": -1.48}, "agreement": "The slab's 3 methods with dispersion agree on the sign, and span 0.26 eV, or 13% of r²SCAN+rVV10's value. RPBE, without dispersion, has the same sign as r²SCAN+rVV10.", "zero_point_term_to_add_eV": {"r²SCAN+rVV10": 0.04}}], "rate_constants": {"about": "log₁₀ of rates in s⁻¹ over one saddle at one site, by harmonic transition-state theory. Each takes its method's energies, and r²SCAN+rVV10's quantum vibrations of the atoms that the zero-point terms cover, with those under 50 cm⁻¹ raised to that. The spread is that of the methods with dispersion. It isn't the whole error, since tunnelling, other paths, anharmonic motion and the other atoms' entropy are left out. None is given where a barrier is too low for the theory, or from a molecule that the method binds by under 3kT. They haven't been checked against measurements, and aren't rates of growth or etching.", "tables": [{"of": "From the path's start over the saddle. The molecule can desorb instead, so this doesn't rank gases by how readily they react.", "rates": [{"celsius": 400, "log10_per_second": {"r²SCAN+rVV10": 11.2, "HSE06-D3(BJ)": 10.8, "rev-vdW-DF2": 10.7, "RPBE": 10.6}, "spread_in_decades": 0.5}, {"celsius": 600, "log10_per_second": {"r²SCAN+rVV10": 11.4, "HSE06-D3(BJ)": 11.1, "rev-vdW-DF2": 11.1, "RPBE": 10.9}, "spread_in_decades": 0.3}, {"celsius": 800, "log10_per_second": {"r²SCAN+rVV10": 11.6, "HSE06-D3(BJ)": 11.3, "rev-vdW-DF2": 11.3, "RPBE": 11.2}, "spread_in_decades": 0.3}, {"celsius": 1000, "log10_per_second": {"r²SCAN+rVV10": 11.7, "HSE06-D3(BJ)": 11.5, "rev-vdW-DF2": 11.4, "RPBE": 11.4}, "spread_in_decades": 0.3}]}, {"of": "Backwards from the path's end over the saddle.", "rates": [{"celsius": 400, "log10_per_second": {"r²SCAN+rVV10": 3.7, "HSE06-D3(BJ)": 3.6, "rev-vdW-DF2": 4.6, "RPBE": 4.2}, "spread_in_decades": 1.0}, {"celsius": 600, "log10_per_second": {"r²SCAN+rVV10": 5.8, "HSE06-D3(BJ)": 5.7, "rev-vdW-DF2": 6.5, "RPBE": 6.1}, "spread_in_decades": 0.8}, {"celsius": 800, "log10_per_second": {"r²SCAN+rVV10": 7.1, "HSE06-D3(BJ)": 7.0, "rev-vdW-DF2": 7.7, "RPBE": 7.4}, "spread_in_decades": 0.7}, {"celsius": 1000, "log10_per_second": {"r²SCAN+rVV10": 8.0, "HSE06-D3(BJ)": 7.9, "rev-vdW-DF2": 8.5, "RPBE": 8.2}, "spread_in_decades": 0.6}]}]}, "states": {"about": "All of these are r²SCAN+rVV10's, unless a key names another method. An atom's number is its place in the cell, and a bonded neighbour is any atom within about 1.3 times the sum of the covalent radii, which at a saddle can be a mere contact. Energies count from the surface before the step, with any arriving gas far away. An imaginary wavenumber is from DFT's curvature along a direction that the optimiser's model gave, so its size is a lower limit. Stiff vibrations are the harmonic ones above 1300 cm⁻¹, of the atoms around the reacting bonds alone. Bader's charges are left out where their basins were doubtful, and on a slab with covalent bonds between like atoms, where their signs can mislead. Löwdin's are on another scale, and are too positive by the electrons that their orbitals miss, as their mean shows. Atoms' moments are Hirshfeld's. A slab's gap and edges are those of the whole thin slab at its k-points, surface states and underside included, so they aren't the material's own. Those points omit Γ, so they can overstate even the slab's gap, and serve only to compare states. Where a molecule has no bound empty level, its LUMO is a state of its box. The dipole is the whole cell's, and is positive where its positive end is on top.", "in_order": [{"state": "the surface before the step", "is": "a minimum", "bonded_neighbours_Å": {"Ge23": "Si55 2.43, Si54 2.44, Si27 2.58", "Ge24": "Si55 2.43, Si56 2.44, Si28 2.58"}, "loewdin_charges_e": {"Ge23": -0.03, "Ge24": -0.03, "mean of all atoms": 0.04}, "moments_muB": {"cell": 0.0, "Ge23": 0.52, "Ge24": -0.52}, "gap_eV": {"r²SCAN+rVV10": 1.04, "HSE06-D3(BJ)": 1.38}, "band_edges_from_the_vacuum_eV": {"r²SCAN+rVV10": {"highest_filled": -5.06, "lowest_empty": -4.02}, "HSE06-D3(BJ)": {"highest_filled": -5.23, "lowest_empty": -3.85}}, "dipole_e_Å": 0.46}, {"state": "the arriving gas", "is": "a molecule of PH₃", "lengths_Å": {"P295–H296": 1.42}, "stiff_vibrations_per_cm": [2395, 2403, 2405], "bonded_neighbours_Å": {"P295": "H296 1.42, H297 1.42, H298 1.42", "H296": "P295 1.42"}, "loewdin_charges_e": {"P295": 0.06, "H296": 0.04, "mean of all atoms": 0.05}, "homo_lumo_gap_eV": {"r²SCAN+rVV10": 6.77, "HSE06-D3(BJ)": 6.92}}, {"state": "the path's start", "is": "a minimum", "energy_eV": -0.95, "lengths_Å": {"P295–Ge23": 2.39, "H296–Ge24": 3.43, "P295–H296": 1.41}, "stiff_vibrations_per_cm": [2442, 2463, 2470], "bonded_neighbours_Å": {"Ge23": "P295 2.39, Si55 2.43, Si54 2.44, Si27 2.56", "Ge24": "Si55 2.49, Si56 2.51, Si28 2.68", "P295": "H296 1.41, H297 1.41, H298 1.41, Ge23 2.39", "H296": "P295 1.41"}, "loewdin_charges_e": {"Ge23": 0.0, "Ge24": -0.26, "P295": 0.46, "H296": 0.09, "mean of all atoms": 0.04}, "gap_eV": {"r²SCAN+rVV10": 1.14, "HSE06-D3(BJ)": 1.52}, "dipole_e_Å": 0.97}, {"state": "the saddle", "is": "a saddle", "energy_eV": -0.73, "lengths_Å": {"P295–Ge23": 2.33, "H296–Ge24": 1.95, "P295–H296": 1.65}, "angles_deg": {"H296–P295–Ge23": 99, "P295–H296–Ge24": 144}, "imaginary_wavenumber_per_cm": 738, "stiff_vibrations_per_cm": [2409, 2453], "bonded_neighbours_Å": {"Ge23": "P295 2.33, Si54 2.44, Si55 2.44, Si27 2.56", "Ge24": "H296 1.95, Si55 2.47, Si56 2.48, Si28 2.63", "P295": "H297 1.41, H298 1.41, H296 1.65, Ge23 2.33", "H296": "P295 1.65, Ge24 1.95"}, "loewdin_charges_e": {"Ge23": 0.01, "Ge24": -0.19, "P295": 0.28, "H296": 0.05, "mean of all atoms": 0.04}, "gap_eV": {"r²SCAN+rVV10": 1.22, "HSE06-D3(BJ)": 1.61}, "dipole_e_Å": 0.78}, {"state": "the path's end", "is": "a minimum", "energy_eV": -1.99, "lengths_Å": {"P295–Ge23": 2.34, "H296–Ge24": 1.54, "P295–H296": 3.73}, "stiff_vibrations_per_cm": [2060, 2364, 2375], "bonded_neighbours_Å": {"Ge23": "P295 2.34, Si55 2.43, Si54 2.44, Si27 2.56", "Ge24": "H296 1.54, Si55 2.42, Si56 2.43, Si28 2.55", "P295": "H298 1.42, H297 1.42, Ge23 2.34", "H296": "Ge24 1.54"}, "loewdin_charges_e": {"Ge23": 0.05, "Ge24": 0.05, "P295": 0.01, "H296": -0.01, "mean of all atoms": 0.04}, "gap_eV": {"r²SCAN+rVV10": 1.42, "HSE06-D3(BJ)": 1.86}, "dipole_e_Å": 0.43}]}, "structures": {"about": "Positions in Å of the reacting groups and the atoms that hold them, with the vacuum along +z. The slab is periodic in its plane, so two bonded atoms may be printed a cell apart. The minima and saddles are r²SCAN+rVV10's.", "the path's start": "Ge23 7.76 10.67 13.52; Ge24 11.53 10.47 14.18; Si27 7.76 13.23 13.54; Si28 11.47 13.09 13.64; Si54 5.69 9.85 12.52; Si55 9.81 9.83 12.51; Si56 13.38 9.88 12.60; P295 7.89 9.83 15.75; H296 9.00 10.25 16.49; H297 7.99 8.43 15.86; H298 6.82 10.10 16.63", "the saddle": "Ge23 7.75 10.65 13.63; Ge24 11.49 10.53 14.03; Si27 7.76 13.21 13.55; Si28 11.46 13.12 13.61; Si54 5.71 9.84 12.57; Si55 9.73 9.86 12.44; Si56 13.42 9.87 12.60; P295 8.57 9.95 15.70; H296 10.18 10.16 15.42; H297 8.39 8.56 15.87; H298 7.93 10.46 16.85", "the path's end": "Ge23 7.70 10.62 13.78; Ge24 11.52 10.62 13.78; Si27 7.75 13.17 13.58; Si28 11.47 13.16 13.58; Si54 5.73 9.87 12.54; Si55 9.61 9.83 12.51; Si56 13.48 9.87 12.55; P295 7.86 9.88 16.00; H296 11.50 10.11 15.23; H297 7.62 8.52 15.66; H298 6.49 10.13 16.28"}, "run_times": ["relaxations with the learned potential PET-MAD and D3(BJ) (294 atoms): 78 s on 8 vCPUs (AMD EPYC).", "r²SCAN+rVV10 relaxation in our DFT code, with the learned potential PET-MAD choosing the steps, 3 runs (294 atoms): 285 to 1,421 s each on 16 vCPUs (AMD EPYC, Intel Xeon).", "a run of our DFT code that needed more memory, 5 runs (294 to 298 atoms): 223 to 692 s each on 16 vCPUs (AMD EPYC, Intel Xeon).", "r²SCAN+rVV10 single point in our DFT code, with a search for lower electronic states, 10 runs (294 to 298 atoms): 326 to 546 s each on 32 vCPUs (AMD EPYC, Intel Xeon).", "search for the step's paths with the learned potential PET-MAD and D3(BJ) (298 atoms): 6,321 s on 16 vCPUs (AMD EPYC).", "r²SCAN+rVV10 relaxation of a molecule in our DFT code, with the learned potential PET-MAD choosing the steps, 2 runs (4 atoms): 12 to 22 s each on 8 vCPUs (AMD EPYC).", "r²SCAN+rVV10 single point of a molecule in our DFT code, with a search for lower electronic states (4 atoms): 16 s on 8 vCPUs (AMD EPYC).", "r²SCAN+rVV10 search for saddles and their ends in our DFT code, with the learned potential PET-MAD choosing the steps (298 atoms): 5,509 s on 32 vCPUs (AMD EPYC).", "r²SCAN+rVV10 relaxation in our DFT code, with the learned potential PET-MAD choosing the steps, 4 runs (298 atoms): 505 to 708 s each on 32 vCPUs (AMD EPYC, Intel Xeon).", "rev-vdW-DF2 single point of a molecule in our DFT code, with a search for lower electronic states (4 atoms): 9 s on 8 vCPUs (AMD EPYC).", "RPBE single point of a molecule in our DFT code, with a search for lower electronic states (4 atoms): 6 s on 8 vCPUs (AMD EPYC).", "HSE06-D3(BJ) single point of a molecule in our DFT code, with a search for lower electronic states (4 atoms): 10 s on 8 vCPUs (AMD EPYC).", "rev-vdW-DF2 single point in our DFT code, with a search for lower electronic states (294 atoms): 312 s on 32 vCPUs (AMD EPYC).", "RPBE single point in our DFT code, with a search for lower electronic states (294 atoms): 618 s on 16 vCPUs (AMD EPYC).", "HSE06-D3(BJ) single point in our DFT code, with a search for lower electronic states (294 atoms): 45 s on one H200.", "rev-vdW-DF2 single points on 3 structures in our DFT code, with a search for lower electronic states (298 atoms): 713 s on 32 vCPUs (Intel Xeon).", "RPBE single points on 3 structures in our DFT code, with a search for lower electronic states (298 atoms): 816 s on 16 vCPUs (AMD EPYC).", "HSE06-D3(BJ) single points on 3 structures in our DFT code, with a search for lower electronic states (298 atoms): 131 s on one H200.", "r²SCAN+rVV10 force constants by finite differences in our DFT code, 4 runs (294 to 298 atoms): 2,162 to 15,095 s each on 16 vCPUs (AMD EPYC, Intel Xeon).", "r²SCAN+rVV10 force constants by finite differences in our DFT code (4 atoms): 36 s on 8 vCPUs (AMD EPYC)."]}